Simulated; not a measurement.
{"formula": "SrFeHf2N4", "space_group": "Cmcm", "property": "orbital make-up of the electronic states", "method": {"name": "r²SCAN, with Löwdin's projections of the states", "program": "our DFT code", "known_error": "In our tests on 61 crystals, our DFT code and VASP agreed within 0.05 eV on a centre and 1 point on a share nine times in ten, but another choice of orbitals often changes a share by 10 to 60% of itself, and typically moves a centre by 0.1 eV, or by 0.3 for an early metal's d and 0.7 for a metal's p."}, "notes": ["Our DFT code projects the states on free atoms' orbitals, made orthogonal by Löwdin's method, and our own script averages over energy, so counts and shares are approximate.", "A shell's centre is the mean energy of the middle 80% of its filled states, over all its element's atoms, and its marks are the means around their 10% and 90% points. Its count includes its share of the bonds, so a formally empty shell has one too.", "What a shell has below the lowest energy that is counted, as in the 2s bands of N, O and F, is left out, so its count can be short.", "Energies are from the Fermi level, and states are counted down to −12 eV. A shell may have gaps between its marks, so its centre is a mean and needn't be a level. Weight in a distant band can pull a mark far out, and the centre too.", "Densities of states are of both spins, and are converged to about 5%, except beside narrow peaks and in dips. Those at the Fermi level are averaged over about 0.1 eV, so beside a steep edge they take in its tail.", "The rest of the states lies in shells that aren't named, such as most elements' outer s, or in no orbital, as between the atoms. Most metals' empty p shells aren't projected on, so their neighbours' counts and shares take in part of that weight.", "The empty d shell of Sr is projected on for the shares, and not for the counts.", "The d shell of Sr is wide enough to take in part of the neighbours' states, so its weight at the Fermi level can be too high.", "These states are calculated without spin–orbit coupling, which would split Hf 5d.", "The remaining notes are on the crystal's structure and ground state.", "r²SCAN can give a metal moments that are too large, or that the real one lacks, and can choose the wrong order."], "caution": "The crystal's structure or ground state is in some doubt; see the notes after the results.", "structure": {"cell": {"a": 3.272, "b": 11.15, "c": 11.225}, "sites": [["Sr", "4c", 0, 0.1, 0.25], ["Fe", "4c", 0, 0.831, 0.25], ["Hf", "8f", 0, 0.367, 0.0491], ["N", "4a", 0, 0, 0], ["N", "4c", 0, 0.4236, 0.25], ["N", "8f", 0, 0.2611, 0.6067]], "relaxed_in": "r²SCAN", "starting_structure": "a calculated one from the Alexandria database"}, "values": {"filled_shells": {"Fe 3d": {"electrons_per_atom": 6.3, "centre_eV": -3.9, "lower_mark_eV": -6.3, "upper_mark_eV": -1.1}, "Hf 5d": {"electrons_per_atom": 2.2, "centre_eV": -4.51, "lower_mark_eV": -6.4, "upper_mark_eV": -1.6}, "N 2p": {"electrons_per_atom": 4.3, "centre_eV": -4.44, "lower_mark_eV": -6.3, "upper_mark_eV": -2.2}}, "states_at_the_fermi_level_per_eV_per_atom": 0.23, "mean_states_per_eV_per_atom_in_ranges_from_the_fermi_level": {"−1.5 to 0 eV": 0.17, "−0.3 to 0 eV": 0.25, "0 to 0.3 eV": 0.27, "0 to 1.5 eV": 0.35}, "shares_at_the_fermi_level_percent": {"Fe 3d": 45, "Hf 5d": 28, "N 2p": 18, "Sr 4d": 5, "the rest": 4}, "states_at_the_fermi_level_per_eV_per_atom_of_its_element": {"Sr 4d": 0.086, "Fe 3d": 0.82, "Hf 5d": 0.25, "N 2p": 0.083}}, "ground_state": {"method": "r²SCAN", "program": "our DFT code", "energy_above_hull_meV_per_atom": 19, "magnetic_order": "antiferromagnetic"}, "notes_on_the_results": {"notes": ["Within 1.5 eV of the Fermi level the density of states, per eV and atom and averaged over about 0.1 eV, is highest (0.43) at +0.50 eV. Within 1.5 eV of the Fermi level it is lowest (0.008) at −0.85 eV.", "The remaining notes are on the crystal's structure and ground state.", "In its magnetic order, a distortion strains the crystal by up to 0.4% and shifts atoms by up to 0.05 Å, which is averaged out in the structure that is given.", "Without a U, r²SCAN may turn an insulating nitride with moments into a metal: in our tests HSE06 opened a gap of over 0.3 eV in 12 of 40 such metals."]}, "run_times": {"this_property": ["Our DFT code, r²SCAN single point with density of states, 2 runs (32 atoms, 168 k-points, 792-point k-mesh for the density of states, spin-polarised): 11 to 16 min each on 16 vCPUs (Intel Xeon).", "Of these, the runs added for the analysis of the shells (methods run: r²SCAN) used 4.2 vCPU-hours.", "Of these, the runs added for the analysis of the Fermi level (methods run: r²SCAN) used 3.0 vCPU-hours.", "A calculation may also rest on runs that weren't added for it."]}}